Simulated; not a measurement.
{"formula": "Cs2YbCl4", "space_group": "I4/mmm", "property": "surface energy and band edges", "of": {"face": "(1 1 0)", "termination": "half a plane of Cl, with Cs2YbCl2 at 1.88 Å beneath it as cut"}, "method": {"name": "r²SCAN+rVV10 on a slab, with HSE06 for the band edges that are marked so", "program": "dft", "known_error": "In our tests on ten faces, ionisation energies were on average 0.4 eV off in HSE06 and 0.8 in r²SCAN, and up to 1.1 and 1.7 too low (MgO), and seven faces' affinities 0.3 and 0.4 eV off on average, and up to 0.9 and 1.2; the surface energy is untested."}, "notes": ["The band edges are the crystal's own, and leave out the face's states in the gap.", "The cut leaves half of one plane on each side, and a face that ends in a whole plane can have very different values.", "The cut breaks 12.4 Cs–Cl (3.62 to 3.77 Å) and 3.1 Yb–Cl (2.66 Å) bonds per nm², for the two new faces together.", "The slab is bare and stoichiometric. A learned potential (PET-OMat) chose its cut and starting positions, from which r²SCAN+rVV10 relaxed it, with its middle held. A reconstruction may have been missed.", "The remaining notes are on the crystal's structure and ground state.", "r²SCAN binds trivalent Yb too weakly, by about 0.6 eV for each Yb atom beyond its usual error, and divalent YbCl₂ by 0.4, in our tests against measurement.", "r²SCAN puts ytterbium's filled 4f states too high, so the real gap may be much wider than r²SCAN's.", "The ground state's two gaps alone don't show whether spin–orbit coupling has inverted the bands.", "With spin–orbit coupling a gap in r²SCAN+rVV10 is usually too narrow, unless the bands are inverted, so it needn't be nearer the real one than the gap without."], "caution": "Some of these results are doubtful; see the notes after them.", "structure": {"cell": {"a": 5.325, "c": 17.134}, "sites": [["Cs", "4e", 0, 0, 0.3571], ["Yb", "2a", 0, 0, 0], ["Cl", "4c", 0, 0.5, 0], ["Cl", "4e", 0, 0, 0.1585]], "relaxed_in": "r²SCAN+rVV10", "starting_structure": "a calculated one from the Materials Project", "slab": {"atoms": 84, "thickness_A": 22.6, "surface_cell": {"a": 7.53, "b": 17.13, "gamma": 90.0}}}, "values": {"surface_energy_J_per_m2": 0.43, "ionisation_energy_eV": 3.06, "electron_affinity_eV": 2.36, "ionisation_energy_hse06_eV": 4.3, "electron_affinity_hse06_eV": 1.47, "empty_surface_states_below_conduction_bottom_eV": 0.82, "tensile_surface_stress_averaged_over_directions_N_per_m": 0.0, "outer_atoms_move_out_from_slab_middle_A": {"Cl": -0.06}}, "ground_state": {"method": "r²SCAN+rVV10", "program": "dft", "energy_above_hull_meV_per_atom": 6, "magnetic_order": "none"}, "notes_on_the_results": {"notes": ["The whole of the slab's own gap lies at least 0.1 eV under the crystal's gap. In a thick crystal, charge would pass between the face and the inside and bend the bands, so the ionisation energy and the affinity may be too low by about as much.", "HSE06 changes the step in potential across the face by 0.7 eV, far more than usual, so its band edges are less sure.", "The values leave out spin–orbit coupling, which takes the crystal's gap from 0.70 to 0.19 eV, and can move both band edges. If it inverts the bands, the real face may have states that cross the gap.", "Another cut of this face, which the learned potential puts about as low or lower, wasn't calculated to the end or failed a check."]}, "run_times": {"this_property": ["The learned potential PET-OMat, first guess at the structure, which DFT may not use (7 atoms): 8 s on 4 vCPUs (AMD EPYC).", "The learned potential PET-OMat, screening and relaxations of candidate slabs, 3 runs (at most 128 atoms): from 20 s (1 face) to 7.3 min (14 faces) on 16 vCPUs (AMD EPYC), summing to 8.8 min.", "r²SCAN+rVV10 single point, 13 runs: from 13 s (21 atoms, 36 k-points, cell with vacuum) to 3.2 min (84 atoms, 32 k-points, cell with vacuum) on 16 vCPUs (AMD EPYC), summing to 16 min.", "r²SCAN+rVV10 single point, 5 runs: from 14 s (7 atoms, 144 k-points) to 37 s (14 atoms, 36 k-points, cell with vacuum) on 4 vCPUs (AMD EPYC), summing to 1.9 min.", "r²SCAN+rVV10 relaxation in a fixed cell, 7 runs (cell with vacuum): from 12 s (14 atoms, 25 k-points, 6 steps) to 6.0 min (84 atoms, 15 k-points, 5 steps) on 16 vCPUs (AMD EPYC), summing to 14 min.", "r²SCAN+rVV10 single point with band energies, 2 runs (cell with vacuum): 27 s (21 atoms, 36 k-points, bands at 17 k-points) and 5.1 min (84 atoms, 32 k-points, bands at 14 k-points) on 16 vCPUs (AMD EPYC).", "r²SCAN+rVV10 single point with band energies, 2 runs (7 atoms, bands at 1 k-point): 7 s (72 k-points) and 9 s (75 k-points) on 4 vCPUs (AMD EPYC).", "HSE06 single point, 2 runs: 34 s (7 atoms, 75 k-points) and 3.3 min (14 atoms, 16 k-points, cell with vacuum) on 16 vCPUs (AMD EPYC).", "HSE06 single point (56 atoms, 6 k-points, cell with vacuum): 2.4 h on 32 vCPUs (AMD EPYC).", "Together these used 90 vCPU-hours.", "These runs were for 5 cuts of its faces together."]}}